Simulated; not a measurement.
{"material": "amorphous Hf₀.₈Y₀.₂O₁.₉ on SiGe", "family": "amorphous insulators on silicon, germanium and other cubic channels", "design": {"channel": "SiGe", "host": "Hf", "guest": "Y", "share": 0.2, "nitrogen": 0}, "what": "one cell of amorphous Hf₀.₈Y₀.₂O₁.₉", "formula": "Hf24Y6O57", "method": "Quenched from the melt with the learned potential PET-MAD, which also gave the vibrations, and relaxed with its cell in r²SCAN (our DFT code). The gap with vibrations is from one snapshot, so its difference from the gap at rest is noisy. A gap is at Γ. It passes over one filled level for every 20 anions, and up to as many empty ones that are spread over fewer than ten atoms. The optical permittivity is from r²SCAN in VASP.", "check_against_measurements": {"summary": "This method failed its check, against internal photoemission from one group on 12 channels and photoemission from seven groups on silicon. Between channels, a change in the insulator's conduction edge over the channel's valence edge was 0.68 eV off (root mean square), where 0.5 was allowed and predicting no change gives 0.70. A change of insulator was 0.69 eV off for electrons, against 0.64, and 0.87 for holes, against 0.92. Without silica, both were about twice as far off as predicting no change. Against internal photoemission, the conduction edges of insulators other than silica lay 0.5 eV too low on silicon, on average, and 0.5 eV too high on germanium. Barriers for holes were 0.7 eV too high on average, and Al₂O₃'s and HfO₂'s on silicon 0.9 to 2.3 eV too high. Nine of the alloy channels weren't compared, SiGe among them. The channel's gap, which the barrier for electrons subtracts, is unchecked, as are the density, the permittivity and the bonds.", "properties": {}}, "caveats": ["By our own rule, a cell is partly crystallised if its cations' strongest Bragg peak is over half a perfect crystal's. Glassy ones have 0.15 to 0.4 of it, and some lie between.", "The hybrid's gaps of these glasses can miss those of real films by about 2 eV either way. Silica's is 9.9 eV against a measured 8.9 (Afanas'ev and Stesmans, 2000)."], "quench_ps": 14.1, "partly_crystallised": true, "density_g_cm3": 8.104, "optical_permittivity_zz": 3.981, "gap_ev": {"r2scan": 4.704, "hse06": 5.76, "dielectric_dependent_pbe0": 6.522, "dielectric_dependent_pbe0_with_vibrations": 6.227}, "cations": {"Hf": {"anions_around": 6.292, "median_bond_angstrom": 2.095}, "Y": {"anions_around": 6.5, "median_bond_angstrom": 2.3}}, "largest_force_left_ev_angstrom": 0.053, "structure_from_learned_potential": {"lattice_angstrom": [[10.538, 0.0, 0.0], [0.0, 10.538, 0.0], [0.0, 0.0, 10.538]], "sites_fractional": [["O", 0.7558, 0.3737, 0.184], ["O", 0.0488, 0.4957, 0.9452], ["O", 0.717, 0.4531, 0.4412], ["Hf", 0.8366, 0.5102, 0.2972], ["O", 0.9309, 0.3089, 0.3587], ["Hf", 0.3515, 0.6052, 0.6776], ["O", 0.2658, 0.9296, 0.9261], ["O", 0.2261, 0.9656, 0.6459], ["O", 0.7691, 0.265, 0.8142], ["Hf", 0.2121, 0.1389, 0.7447], ["O", 0.4591, 0.723, 0.5558], ["O", 0.4895, 0.8945, 0.0418], ["O", 0.918, 0.3313, 0.6152], ["Hf", 0.8791, 0.1926, 0.1984], ["O", 0.6743, 0.599, 0.2456], ["Hf", 0.9165, 0.1468, 0.7556], ["O", 0.8906, 0.6765, 0.3912], ["O", 0.0824, 0.4907, 0.4964], ["Hf", 0.3095, 0.1218, 0.3238], ["Hf", 0.272, 0.4705, 0.2577], ["O", 0.4592, 0.2157, 0.4123], ["O", 0.6116, 0.273, 0.6187], ["O", 0.4678, 0.4262, 0.2694], ["O", 0.8901, 0.0034, 0.1393], ["O", 0.511, 0.6161, 0.0071], ["Y", 0.7843, 0.8235, 0.7268], ["O", 0.0568, 0.8152, 0.1883], ["Hf", 0.5759, 0.2723, 0.2392], ["O", 0.4194, 0.1151, 0.6814], ["O", 0.06, 0.276, 0.8181], ["O", 0.0903, 0.5203, 0.2176], ["Hf", 0.7003, 0.6542, 0.0553], ["O", 0.3414, 0.6342, 0.3238], ["Hf", 0.1091, 0.3128, 0.001], ["O", 0.0626, 0.0301, 0.8372], ["O", 0.1208, 0.8029, 0.4465], ["O", 0.5998, 0.9321, 0.6597], ["O", 0.5424, 0.3465, 0.036], ["Y", 0.0856, 0.9799, 0.0542], ["O", 0.1711, 0.6707, 0.6688], ["O", 0.7893, 0.0131, 0.83], ["Y", 0.2527, 0.8122, 0.2868], ["Hf", 0.4172, 0.9085, 0.6012], ["Y", 0.6972, 0.9693, 0.0189], ["O", 0.2372, 0.2805, 0.6171], ["O", 0.7023, 0.1629, 0.1033], ["O", 0.1317, 0.1011, 0.3943], ["Hf", 0.045, 0.9698, 0.5018], ["Hf", 0.8788, 0.8285, 0.258], ["O", 0.7919, 0.108, 0.6099], ["Hf", 0.4267, 0.3033, 0.5819], ["Hf", 0.7241, 0.3256, 0.9881], ["Hf", 0.0682, 0.6417, 0.0666], ["O", 0.549, 0.0976, 0.9065], ["O", 0.0799, 0.18, 0.1365], ["Hf", 0.3918, 0.0611, 0.0141], ["O", 0.8916, 0.9489, 0.4013], ["Hf", 0.7689, 0.2744, 0.5034], ["Hf", 0.3795, 0.76, 0.9616], ["O", 0.0469, 0.7812, 0.9273], ["Y", 0.9112, 0.4607, 0.7888], ["Hf", 0.0186, 0.6595, 0.5402], ["Hf", 0.6253, 0.1105, 0.7303], ["Hf", 0.1458, 0.8395, 0.7782], ["O", 0.7189, 0.7776, 0.9106], ["O", 0.9861, 0.8567, 0.6571], ["O", 0.7195, 0.185, 0.3426], ["Hf", 0.4152, 0.4555, 0.9481], ["O", 0.8838, 0.6382, 0.1339], ["Y", 0.5312, 0.5823, 0.3956], ["O", 0.7573, 0.5069, 0.9337], ["O", 0.2667, 0.9957, 0.173], ["O", 0.2725, 0.4098, 0.0698], ["O", 0.8822, 0.6296, 0.6744], ["Hf", 0.0832, 0.2995, 0.4877], ["O", 0.3668, 0.7947, 0.7619], ["O", 0.9122, 0.287, 0.0266], ["O", 0.2301, 0.313, 0.3525], ["O", 0.4004, 0.4828, 0.5306], ["O", 0.3065, 0.5981, 0.8707], ["O", 0.4295, 0.4233, 0.7618], ["O", 0.7156, 0.8235, 0.1642], ["O", 0.0487, 0.1326, 0.6134], ["O", 0.3654, 0.9574, 0.4185], ["O", 0.2691, 0.1932, 0.9258], ["O", 0.2556, 0.709, 0.0927], ["O", 0.4369, 0.1585, 0.1733]]}, "structure_after_r2scan": {"lattice_angstrom": [[10.635, 0.22, 0.225], [0.22, 10.552, -0.106], [0.225, -0.106, 10.471]], "sites_fractional": [["O", 0.8402, 0.3646, 0.1674], ["O", 0.0578, 0.497, 0.9607], ["O", 0.7383, 0.4652, 0.4406], ["Hf", 0.8494, 0.5188, 0.2852], ["O", 0.9373, 0.2704, 0.3883], ["Hf", 0.3503, 0.6358, 0.661], ["O", 0.2558, 0.9006, 0.9344], ["O", 0.2419, 0.9586, 0.6686], ["O", 0.724, 0.248, 0.8229], ["Hf", 0.2218, 0.1462, 0.7427], ["O", 0.455, 0.7358, 0.5268], ["O", 0.4775, 0.8698, 0.0488], ["O", 0.9077, 0.3338, 0.6452], ["Hf", 0.8685, 0.166, 0.2262], ["O", 0.6753, 0.576, 0.2311], ["Hf", 0.9059, 0.1568, 0.7669], ["O", 0.8833, 0.6951, 0.3911], ["O", 0.0711, 0.4947, 0.5178], ["Hf", 0.3058, 0.1231, 0.3351], ["Hf", 0.258, 0.475, 0.2537], ["O", 0.4533, 0.2198, 0.4074], ["O", 0.6163, 0.2494, 0.6054], ["O", 0.4526, 0.4275, 0.2714], ["O", 0.88, 0.9886, 0.1144], ["O", 0.5179, 0.6041, 0.9983], ["Y", 0.7729, 0.8277, 0.7251], ["O", 0.0586, 0.8203, 0.1872], ["Hf", 0.5579, 0.2648, 0.2366], ["O", 0.4222, 0.1088, 0.6817], ["O", 0.1287, 0.313, 0.8002], ["O", 0.0707, 0.5291, 0.2329], ["Hf", 0.694, 0.6572, 0.051], ["O", 0.3131, 0.6274, 0.3502], ["Hf", 0.112, 0.3102, 0.9912], ["O", 0.0532, 0.0405, 0.8441], ["O", 0.0914, 0.8325, 0.4435], ["O", 0.6092, 0.9378, 0.6484], ["O", 0.5625, 0.3549, 0.0506], ["Y", 0.082, 0.987, 0.0542], ["O", 0.1696, 0.6959, 0.6605], ["O", 0.7801, 0.0149, 0.8258], ["Y", 0.2427, 0.8171, 0.2981], ["Hf", 0.4259, 0.9177, 0.5999], ["Y", 0.6886, 0.9697, 0.0231], ["O", 0.254, 0.2593, 0.5855], ["O", 0.7121, 0.1709, 0.1093], ["O", 0.13, 0.1003, 0.406], ["Hf", 0.9997, 0.004, 0.5013], ["Hf", 0.8717, 0.8356, 0.2475], ["O", 0.8294, 0.1036, 0.5931], ["Hf", 0.4357, 0.2998, 0.592], ["Hf", 0.7482, 0.3319, 0.9939], ["Hf", 0.07, 0.6499, 0.0718], ["O", 0.5327, 0.0758, 0.9168], ["O", 0.0391, 0.1867, 0.1246], ["Hf", 0.3774, 0.0355, 0.0238], ["O", 0.8847, 0.0003, 0.3544], ["Hf", 0.7759, 0.2886, 0.5102], ["Hf", 0.3804, 0.7415, 0.9546], ["O", 0.0416, 0.774, 0.9258], ["Y", 0.9453, 0.479, 0.7908], ["Hf", 0.0133, 0.6762, 0.5349], ["Hf", 0.6139, 0.1122, 0.746], ["Hf", 0.1172, 0.8587, 0.7759], ["O", 0.7146, 0.7842, 0.9136], ["O", 0.9705, 0.8748, 0.6539], ["O", 0.7062, 0.2152, 0.3457], ["Hf", 0.4245, 0.4347, 0.9475], ["O", 0.881, 0.6561, 0.1329], ["Y", 0.5261, 0.5786, 0.3879], ["O", 0.7747, 0.5115, 0.9363], ["O", 0.2529, 0.0007, 0.1832], ["O", 0.2751, 0.3974, 0.066], ["O", 0.8885, 0.6453, 0.6772], ["Hf", 0.0857, 0.3019, 0.5006], ["O", 0.4113, 0.7868, 0.7602], ["O", 0.928, 0.2836, 0.9204], ["O", 0.2149, 0.3176, 0.3433], ["O", 0.4373, 0.4863, 0.5638], ["O", 0.3363, 0.5762, 0.8432], ["O", 0.4374, 0.333, 0.7913], ["O", 0.7022, 0.8248, 0.1745], ["O", 0.0583, 0.1419, 0.6311], ["O", 0.3645, 0.9612, 0.4204], ["O", 0.2489, 0.1576, 0.9431], ["O", 0.2598, 0.6773, 0.0976], ["O", 0.437, 0.1426, 0.1737]]}, "run_times": ["r²SCAN and HSE06 on the channel's crystal in our DFT code (8 atoms): 40 s on 16 vCPUs (AMD EPYC).", "melt, quench and vibrations of the glass with PET-MAD, 6 runs (87 atoms): 1,227 to 1,283 s each on 4 vCPUs (AMD EPYC).", "r²SCAN relaxation of the glass in our DFT code, 6 runs (87 atoms): 89 to 566 s each on 16 vCPUs (AMD EPYC, Intel Xeon).", "levels of the glass in our DFT code, once with HSE06 and twice with dielectric-dependent PBE0, 6 runs (87 atoms): 328 to 394 s each on 16 vCPUs (AMD EPYC).", "melt and quench of the insulator on the channel with PET-MAD, 10 runs (220 atoms): 454 to 1,234 s each on 16 vCPUs (AMD EPYC, Intel Xeon).", "r²SCAN relaxation of the stack in our DFT code, 10 runs (220 atoms): 200 to 458 s each on 16 vCPUs (AMD EPYC)."]}